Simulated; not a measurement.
{"formula": "Cu3Ga3Te4Se2", "space_group": "C2", "property": "point defect", "of": {"defect": "Tm on Cu's site", "site": ["Cu", "4c", 0.0363, 0, 0.2854]}, "method": {"name": "HSE06 supercell at one k-point, with the atoms held where r²SCAN+rVV10 left them after a search in PBEsol, and corrected for its size, with the 4f electrons of Tm held in the core, as many as Tm³⁺ has", "program": "VASP 6.6.1, with our DFT code for the band gap and the permittivities, and pydefect 0.10.1 for the correction", "known_error": "This sort of defect wasn't checked systematically, but donors' levels deeper than 0.1 eV were 0.3 eV from measured ones on average, and anion vacancies' 0.5 eV; any level at which the 4f shell of Tm gains or loses an electron is missing, and so is any charge that needs one."}, "notes": ["Charges from +2 to −2 were calculated, in a supercell of 96 atoms whose images lie 11.7 Å apart. There, at one mean-value k-point, away from Γ, VASP relaxed 21 defect structures with PBEsol, and then, with r²SCAN+rVV10, the best at each charge that the defect held. A relaxation stops, often at its first step in the second functional, once it is predicted to gain under 4 meV more in the first or 8 meV in the second, and that gain is counted. One that runs out of steps may have up to 50 meV left. The size correction (after Kumagai and Oba) uses a static permittivity of 12.6 to 13.5 by axis. Of three sites it is on the one that is lowest at a charge of +2, by 0.48 and 0.50 eV in PBEsol. Its other charges were started only there, and on another site its levels may differ.", "The 4f electrons of Tm are held in the core, so any band edge, level or trapping that they would bring is left out.", "Only the nearest neighbours are listed, so longer bonds may be left out.", "The remaining notes are on the crystal's structure and ground state.", "r²SCAN+rVV10 puts Cu's and Ag's filled d levels too high, so such a compound's gap is typically 0.6 to 1.1 eV too narrow, and can close.", "With spin–orbit coupling a gap in r²SCAN+rVV10 is usually too narrow, so it needn't be nearer the real one than the gap without."], "caution": "The crystal's structure or ground state is in some doubt; see the notes after the results.", "structure": {"cell": {"a": 35.382, "b": 5.875, "c": 5.86, "beta": 99.27}, "sites": [["Cu", "4c", 0.0363, 0, 0.2854], ["Cu", "4c", 0.1253, 0.5145, 0.3844], ["Cu", "4c", 0.2057, 0.5201, 0.9399], ["Ga", "4c", 0.0385, 0.498, 0.7887], ["Ga", "4c", 0.1246, 0.9961, 0.865], ["Ga", "4c", 0.2066, 0.9907, 0.4686], ["Te", "4c", 0.0812, 0.2501, 0.5629], ["Te", "4c", 0.0811, 0.7529, 0.0913], ["Te", "4c", 0.1663, 0.2633, 0.1652], ["Te", "4c", 0.2499, 0.2538, 0.7637], ["Se", "2a", 0, 0.2501, 0], ["Se", "2b", 0, 0.7478, 0.5], ["Se", "4c", 0.1649, 0.7494, 0.6637]], "relaxed_in": "r²SCAN+rVV10", "starting_structure": "a calculated one from the Materials Project"}, "values": {"host_band_gap_eV": 1.31, "stable_charges": [2, 0], "transition_levels": [{"charges": "+2/0", "above_valence_band_eV": 0.75, "below_conduction_band_eV": 0.56}]}, "ground_state": {"method": "r²SCAN+rVV10", "program": "our DFT code", "energy_above_hull_meV_per_atom": 17, "magnetic_order": "none"}, "notes_on_the_results": {"notes": ["VASP then ran HSE06 on four of the defect's structures and on the perfect cell, with the atoms held. Those are the states that were stable in r²SCAN or might become so, and the hybrid hasn't tested any other charge. The valence-band top is the perfect cell's highest level, moved by r²SCAN's step from its k-point to the true top, and the gap of 1.3 eV is HSE06's by our DFT code. These values leave out spin–orbit coupling, which narrows the ground state's gap by 0.13 eV.", "As the Fermi level rises through the gap, the defect's charge goes from +2 to 0. (+2/0) lies 0.75 eV above the valence-band top and 0.56 eV below the conduction-band bottom. It takes more than one electron at once (negative U), and there the charge +1 lies 0.15 eV higher. No negative state was found to be stable in the gap (though the crossing (0/−1) lies only 0.35 eV inside the conduction band).", "Counting from the valence-band top, the study from r²SCAN+rVV10's energies, in the same gap, has (+2/0) at 0.74 eV.", "At a charge of +2, it has 2 Se at 2.64 to 2.67 Å, 2 Te at 2.89 to 3.05 Å and 1 Cu at 3.17 Å, where Cu had 2 Se at 2.44 Å and 2 Te at 2.55 Å, and lies 0.7 Å off the site. At a charge of 0, it has 2 Se at 2.62 to 2.76 Å, 1 Ga at 2.81 Å and 3 Te at 3.04 to 3.34 Å, where Cu had 2 Se at 2.44 Å and 2 Te at 2.55 Å, and lies 1.2 Å off the site, and one Se atom has moved 0.8 Å away from the defect's site.", "The remaining notes are on the crystal's structure and ground state.", "The ground state's band edges weren't searched for again with spin–orbit coupling, so its gap with that may be too wide."]}, "run_times": {"this_property": ["Our DFT code, r²SCAN single point (24 atoms, 20 k-points): 29 s on 4 vCPUs (AMD EPYC 9R45).", "Our DFT code, r²SCAN single point (24 atoms, 80 k-points): 26 s on 16 vCPUs (AMD EPYC).", "Our DFT code, r²SCAN single point with band energies, 3 runs (24 atoms): from 54 s (35 k-points, bands at 4 k-points) to 5.1 min (42 k-points, bands at 62 k-points) on 4 vCPUs (Intel Xeon), summing to 7.1 min.", "Our DFT code, HSE06 single point with band energies (24 atoms, 25 k-points, bands at 1 k-point): 7.7 min on 32 vCPUs (Intel Xeon).", "Our DFT code, r²SCAN DFPT Γ-point phonons, permittivity and Born charges with their ground state (24 atoms, 80 k-points, further k-points of its own for the field's response): 12 min on 16 vCPUs (AMD EPYC).", "pydefect, finite-size charge corrections, 30 runs: 2 to 7 s each on 4 vCPUs (Intel Xeon), summing to 79 s.", "Its runs, timed or not, include those on the perfect crystal, and the semilocal search for the defect's structures."]}}